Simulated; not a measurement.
{"formula": "Y2SiO5", "space_group": "Pnma", "property": "band gap under pressure", "method": {"name": "r²SCAN, from cells of slightly less and more volume with the shape and atoms relaxed, at 0 K", "program": "dft", "known_error": "In our tests of r²SCAN on nine mostly stiff crystals without moments, the gap's dE/d ln V was on average 1.0 eV from the measured one and its dE/dP 7 meV per GPa, though a soft crystal's error per GPa can be many times that."}, "notes": ["The remaining notes are on the crystal's structure and ground state.", "The gap in r²SCAN is typically 20 to 30% too narrow, by our tests."], "caution": "The crystal's structure or ground state is in some doubt; see the notes after the results.", "structure": {"cell": {"a": 10.12, "b": 3.651, "c": 10.704}, "sites": [["Y", "4c", 0.0999, 0.25, 0.214], ["Y", "4c", 0.1395, 0.25, 0.5527], ["Si", "4c", 0.1827, 0.25, 0.8719], ["O", "4c", 0.0249, 0.25, 0.8436], ["O", "4c", 0.2228, 0.25, 0.0247], ["O", "4c", 0.2662, 0.25, 0.7342], ["O", "4c", 0.2772, 0.25, 0.3744], ["O", "4c", 0.4902, 0.25, 0.1055]], "relaxed_in": "r²SCAN", "starting_structure": "a calculated one from the Alexandria database"}, "values": {"gap_slope_with_pressure_meV_per_GPa": 32.8, "gap_slope_with_log_volume_eV": -5.25, "least_direct_gap_slope_with_log_volume_eV": -1.3, "hydrostatic_bulk_modulus_GPa": 160}, "measured": ["Measured on Y2SiO5 (C2/c): bulk modulus 108 GPa (polycrystal, impulse excitation).", "Measured on Y2SiO5 (X2, C2/c): bulk modulus 108 GPa (ceramic)."], "ground_state": {"method": "r²SCAN", "program": "dft", "energy_above_hull_meV_per_atom": 80, "band_gap_eV": 5.0, "magnetic_order": "none"}, "notes_on_the_results": {"notes": ["With 2% less and more volume (steps of 0.02 in ln V), and the shape and atoms relaxed, the pressure changes by +3.36 and −3.04 GPa, which is a bulk modulus of 160 GPa. Each 1% of volume changes a by 0.38%, b by 0.27% and c by 0.35%.", "The r²SCAN gap changes by +106 meV when squeezed and by −104 meV when stretched, so dE/d ln V is −5.25 eV and dE/dP is 32.8 meV per GPa.", "The least direct gap changes by +29 meV when squeezed and by −23 meV when stretched, so its dE/d ln V is −1.30 eV and its dE/dP is 8.1 meV per GPa.", "The remaining notes are on the crystal's structure and ground state.", "The crystal lies 80 meV per atom above another structure of this formula, a measured one (COD 1542007) in space group C2/c."]}, "run_times": {"this_property": ["r²SCAN relaxation in a fixed cell, 6 runs (32 atoms, 96 k-points): from 19 s (2 steps) to 38 s (6 steps) on 16 vCPUs (AMD EPYC), summing to 2.6 min.", "r²SCAN single point with band energies, 3 runs (32 atoms): from 11 s (32 k-points, bands at 22 k-points) to 15 s (32 k-points, bands at 39 k-points) on 16 vCPUs (AMD EPYC), summing to 40 s.", "Together these used 53 vCPU-minutes."]}}